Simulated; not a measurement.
{"formula": "Li2PdCl5", "space_group": "Cmcm", "property": "Bader charges", "method": {"name": "r²SCAN+rVV10, with Bader's analysis of the density", "program": "our DFT code", "known_error": "In our tests on over 100 crystals, our DFT code's and VASP's mean charges of an element differed by 0.01 e in the median, and by about 0.3 e at most, in perchlorates, where our DFT code's match a calculation with all the electrons."}, "notes": ["Sites are numbered by element in the order of the structure's list, and are given only where an element's atoms differ by 0.05 e or more.", "A Bader charge is not an oxidation state: in a salt it's usually smaller, and in an alloy it also counts how the atoms share the space.", "Our own script averages the atoms' charges, and gives any maximum of the density on a bond between two like atoms of a non-metal or metalloid to those atoms.", "Electrons between the atoms, as in an electride, count as an atom's unless the density has a maximum there."], "caution": "The crystal's structure or ground state is in some doubt; see the notes after the results.", "structure": {"cell": {"a": 5.029, "b": 11.918, "c": 11.44}, "sites": [["Li", "8f", 0, 0.163, 0.0714], ["Pd", "4c", 0, 0.8004, 0.25], ["Cl", "4c", 0, 0.2881, 0.25], ["Cl", "8f", 0, 0.0609, 0.6105], ["Cl", "8f", 0, 0.3322, 0.5968]], "relaxed_in": "r²SCAN+rVV10", "starting_structure": "a calculated one from the Alexandria database"}, "values": {"mean_charges_e": {"Li": 0.91, "Pd": 0.91, "Cl": -0.55}, "charges_of_unlike_sites_e": {"Cl1": -0.54, "Cl2": -0.51, "Cl3": -0.59}, "mean_basin_volumes_Å3": {"Li": 3.8, "Pd": 13.7, "Cl": 29.5}}, "ground_state": {"method": "r²SCAN+rVV10", "program": "our DFT code", "energy_above_hull_meV_per_atom": 37, "magnetic_order": "none"}, "notes_on_the_results": {"notes": ["The remaining notes are on the crystal's structure and ground state.", "The crystal's strongest bonds, judged by their lengths, formed layers before its relaxation, and now form a three-dimensional network.", "In our runs, under 1% of the halogen-rich crystals that began from a measured structure were metals without moments. So the real crystal may distort, split its valences or take moments, and have a gap, though HSE06 seldom opened one in such a metal's own structure."]}, "run_times": {"this_property": ["Our DFT code, r²SCAN+rVV10 single point with Bader charges (16 atoms, 320 k-points): 14 s on 16 vCPUs (Intel Xeon)."]}}